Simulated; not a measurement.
{"film": "amorphous In–Ga–Sn oxide (In:Ga:Sn = 4:1:1)", "defect": "an oxygen vacancy", "series": "Oxygen vacancies in amorphous In–Ga–Sn oxide (In:Ga:Sn = 4:1:1), from site to site", "method": "Plane-wave PAW DFT in our DFT code, at the one k-point (¼, ¼, ¼) and at the film's own fixed lattice. r²SCAN found the structures, with the middle of a smooth cutoff at 330 eV in the searches and then at 540 eV. HSE06, DD-PBE0 and HISS are single points at those structures, at 510 eV. DD-PBE0 has 1/ε∞ = 0.254 of exact exchange, by the film's calculated ε∞, and HISS is a double range-separated hybrid. An even number of electrons was relaxed without spin, and then tested for a lower magnetic state in r²SCAN, but in the hybrids only at saddles with a narrow gap. \"HSE06, relaxed\" is no single point, but has each structure converged again in HSE06. At each charge DFT relaxed starting structures about the site, and for a full shell that stayed there a learned potential proposed more. The lowest form at the site was taken, which needn't be the lowest in the cell. Where hops were searched, it then settled, step by step, into any lower minimum that it reaches with its electrons kept, either over less than 0.2 eV or, if that minimum is no hop away, by a way no higher than its lowest hop. Values are for the settled form unless they say otherwise. A vacancy lies at that O site of the perfect film which is left over when all O are matched to those by the least movement, so it can move while trapped electrons stay on some of the same metals. An ionised one often settles at another site, and its main level then includes that move. Annealing, which wasn't done, would let an ionised one find lower sites and the glass close up further about it, and so raise its levels. Where no other start held two electrons, some moved metals or an O by 1 to 3 Å to make room for them, and how fast such a form arises is unknown. A formation energy has the Fermi level at the conduction edge, counts O from ½O₂ and H from ½H₂ at rest, and has Kumagai and Oba's correction for a charge's images. A level (q/q′) is the Fermi level at which those charges tie. Levels are counted from the same method's conduction edge in the perfect cell, with its atoms at rest, so a negative one is in the gap and a positive one in the band. That edge is at Γ, from a 2×2×2 mesh. Electrons that spread over more than a quarter of the atoms are the band's, and give no value. Atoms' shares and charges, lengths and harmonic wavenumbers are r²SCAN's. A free energy adds the ideal gas and three modes for each atom that comes or goes, and no other change in the film's vibrations or edges. To see whether the glass itself had relaxed, each full shell's form was undone, with any missing O put back in the best of up to 25 holes. A form one hop away wasn't, and may include such a gain. It's the end of one of the lowest few hops, and others may end lower. A metal counts as bonded to O and to H within 2.65 and 2.45 Å for In, 2.35 and 2.2 Å for Ga and 2.6 and 2.35 Å for Sn. A bond to O is broken or made if it passes that by 0.15 Å on both sides. Coordinates are in Å from the O, the vacant site, the H or the middle of two H.", "film's_making": "The film is modelled by 6 cubic and periodic cells of 155 atoms, with no surface and no hydrogen of their own. They're fully oxidised (In at +3, Ga at +3, Sn at +4), so no cation dopes them, and they have no carriers. A learned potential cooled each from a melt, at 30 K/ps from 1,900 to 700 K, at no pressure. Its cations began mixed at random, and cells so small can't show whether they would separate. r²SCAN relaxed the cells to zero pressure, though a cube keeps a shear stress, mostly of 1 to 2 GPa, and aged them: it put a vacancy (neutral, and +2) or a proton at each O, or a hydride beside each metal atom, relaxed, undid that and relaxed again, and kept forms that were over 0.04 eV lower with no O–O or metal–metal bond. A wider search can still find lower ones. A sputtered or ALD film isn't made so, and its structure may differ.", "known_errors": "A random sample of defects was repeated, across some tens of amorphous oxides of In or Sn with various other cations. At the same structures, 34 r²SCAN levels differed in VASP by 0.03 eV, and 70 formation energies by 0.05 (root mean squares; 2 and 4% of the gap). From each method's conduction edge, 136 levels lay on average 0.53 eV higher in r²SCAN than in the RPA with G₀W₀'s edge, and 0.38 higher in HSE06 (20 and 14% of G₀W₀'s gap). DD-PBE0's and HISS's differed from the RPA's by 2 and 4% of it (root mean squares), though their gaps are 19 and 23% wider. None of those was a one-electron level, or that of a hydroxyl's own search. The following tests are of the same methods in amorphous In–Ga–Zn oxides, and not in this film. At 34 sites r²SCAN's search was repeated with twice the effort and another seed. Of their 60 forms, 49 kept their energy within 0.05 eV. Seven came out lower, by up to 0.4 eV (about 30% of r²SCAN's gap), and four higher, by up to 0.75. Forms in five compositions were relaxed again in cells eight times as large, in r²SCAN at the lower cutoff and with no new search. Some bare vacancies then gave their electrons to the band, and fell by 0.4 to 1.5 eV (30% of r²SCAN's gap or more), so the small cell can hold forms that a film wouldn't. They were all three neutral ones whose filled level lay within 0.3 eV of the conduction edge, three of 13 from there to 0.7, and seven of nine at +1 within 0.6, but none of 13 deeper forms. With electrons kept at the defect, 39 levels moved by 0.05 eV (root mean square; 4% of that gap), and 81 formation energies by 0.06, but 20 others, in which more than five atoms move over 0.5 Å, by 0.18 (15%). Where the ionised vacancy barely stays at its site, how far it settles depends on the search. ", "lab_check": "Nothing that this method gives for defects in this film has been checked against measurements. Against six measured amorphous oxides with Sn or Mg, HSE06's gaps were on average 31% too narrow, and HISS's and DD-PBE0's 12 and 15% off (root mean squares). What follows is of the same method in oxides of In, Ga and Zn alone. We found no measured thermodynamic level or formation energy of this defect in an amorphous film, so those and their trends with composition are unchecked. In crystalline ZnO, each method makes the vacancy deep, with no stable +1 charge, as is observed. Its filled level's depth there was 32% (1.0 eV) less than its absorption peak's energy in HSE06, which misses our bar of 0.8 eV, and 9 to 11% less in DD-PBE0 and HISS. With no bar set, 53 neutral vacancies' filled levels in amorphous InGaZnO₄ were compared with the mean optical depths of states in two sorts of transistor, which were put down to vacancies only by comparison with DFT. On average HSE06's were 17 and 31% too shallow, DD-PBE0's 36 and 13% too deep, and HISS's within 15%. HSE06's gap of amorphous InGaZnO₄ is 21% under measured ones, and DD-PBE0's and HISS's are 8 to 9% over.", "cell": {"atoms": "In40 Ga10 Sn10 O95", "side_Å": 12.5, "film's_density_g/cm³": 6.61}, "site": "cell 3, site 115 (In2Sn2), an O that was chosen at random, apart from its cell's others", "that_O_in_the_perfect_film": {"its_metals_(and_how_many_O_each_has)": "Sn at 2.14 Å (6 O), Sn at 2.19 Å (6 O), In at 2.22 Å (6 O), In at 2.24 Å (6 O)", "Bader_charge_e": -1.29, "electron's_potential_energy_over_the_mean_at_O_eV": -0.1, "atoms_within_3.5_Å_xyz": "O 0.00 0.00 0.00; Sn -2.11 0.31 -0.18; Sn 1.02 -0.96 -1.68; In 1.07 1.93 -0.26; In -0.01 0.06 2.24; O -1.29 2.22 -0.63; O 1.11 1.02 -2.18; O 0.71 -1.97 1.77; O -1.94 1.07 1.75; O -2.30 -1.55 0.75; O 0.01 -2.63 -1.18; O 0.42 2.34 1.73; O 2.72 -1.09 -0.53; O -2.55 -0.59 -1.96; Ga -1.45 2.93 1.23"}, "cell's_gap_eV": {"r²SCAN": 1.24, "HSE06": 2.2, "DD-PBE0": 2.93, "HISS": 3.17, "HSE06, relaxed": 2.28}, "calculated_static_permittivity_in_the_correction": 15.8, "charges": [{"charge": "+2", "starting_structures": "26", "has_settled_at_another_O_site": {"its_metals_(and_how_many_O_each_has)": "Ga at 1.90 Å (5 O), Sn at 2.05 Å (6 O), In at 2.13 Å (6 O)", "Bader_charge_e": -1.29, "electron's_potential_energy_over_the_mean_at_O_eV": -0.07}, "from_the_chosen_site_Å": 2.65, "film's_change": {"furthest_move": "O by 2.14 Å", "move_over_0.5_Å": "9 O, 1 In, 1 Ga and 1 Sn", "bonds_broken": "6 In–O, 1 Ga–O and 1 Sn–O", "bonds_made": "1 In–O, 2 Ga–O and 2 Sn–O"}, "atoms_within_3.5_Å_xyz": "O 1.49 -0.04 0.35; O -0.29 -1.45 -1.40; Sn 0.43 -1.97 0.44; Ga -1.46 0.01 -1.56; O -0.79 -0.92 1.76; In 0.23 0.97 1.90; O -0.03 1.45 -1.95; In 1.67 1.91 -0.71; O -2.16 1.28 1.41; O 0.87 2.75 1.08; O -2.90 -1.06 -0.50; Sn -2.87 -0.72 1.68; O 1.84 -2.27 1.84; O -2.67 1.56 -1.62", "formation_energy_eV": {"r²SCAN": 1.78, "HSE06": 1.8, "DD-PBE0": 2.46, "HISS": 2.93, "HSE06, relaxed": 1.91}, "of_which_the_images'_correction_in_r²SCAN_eV": 0.2, "formation_energy_at_the_chosen_site,_before_it_settles_eV": {"r²SCAN": 2.21, "HSE06": 2.15, "DD-PBE0": 2.81, "HISS": 3.19, "HSE06, relaxed": 2.3}}, {"charge": "+1", "starting_structures": "1, of which 1 gave electrons to the conduction band", "no_form": "r²SCAN found none here, and the hybrids weren't tried."}, {"charge": "0", "starting_structures": "64, of which 60 gave electrons to the conduction band and 4 went to another place or bonding", "no_form": "r²SCAN found none here, and the hybrids weren't tried."}], "level_(+2/0)_from_the_conduction_edge_eV": "None was found: in r²SCAN no starting structure held further electrons at the defect while that stayed at its site, so there it's a shallow donor.", "note_on_the_runs": "A run of rough relaxations has up to four, with the time of all and the steps of the longest.", "run_times": ["rough r²SCAN relaxations of a search, in our DFT code, 40 runs (154 to 155 atoms): 56 to 2,065 s each on 4 vCPUs (AMD EPYC, Intel Xeon).", "relaxations with a learned potential, and not DFT (154 atoms): 5 s on one shared H100.", "r²SCAN relaxation and single point, in our DFT code, 4 runs (154 to 155 atoms): 149 to 310 s each on 8 vCPUs (AMD EPYC, Intel Xeon).", "single points in HSE06, DD-PBE0, HISS, with the search for lower states, in our DFT code, 3 runs (154 to 155 atoms): 42 to 66 s each on one H100.", "HSE06 relaxation and single point, in our DFT code, 3 runs (154 to 155 atoms): 21 to 35 s each on one H100.", "the molecule O₂ in each method, in our DFT code (2 atoms): 59 s on one H200.", "r²SCAN force constants by finite differences, in our DFT code (155 atoms): 1,068 s on 8 vCPUs (Intel Xeon).", "single points in r²SCAN, HSE06, DD-PBE0, HISS, with the search for lower states, in our DFT code (155 atoms): 107 s on one H100.", "single points in HSE06, with the search for lower states, in our DFT code (155 atoms): 37 s on one H100."]}